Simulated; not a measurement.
{"series": "F on Te in 2H-MoTe₂", "what_changes": "the dopant's concentration, and with it the shape of its ordered array", "about": "These values are gathered from the members' own records, and the series may have further members that aren't given here. A pair of members is compared in the methods that have both. The methods disagree on it if two put it in opposite orders, each by more than any stated margin, and it's otherwise too close to tell if one is within that margin. Signs are counted likewise. A percentage is null where the mean size is within the margin. Agreement between methods doesn't show that they're right.", "quantities": [{"quantity": "free electrons for each dopant, with holes negative", "methods_and_checks": ["Plane-wave PAW calculations in VASP 6.6.1 (our patched build) of ordered supercells with the undoped lattice, on r²SCAN's structures (with rVV10 in a layered host), with no spin–orbit coupling. Our own script unfolds their bands onto the host's."], "members": [{"member": "1% of the Te sites (2.6×10²⁰ cm⁻³)", "note": "It lowers its site's symmetry to the point group m. Another site or form lies close, and the other methods might prefer it. In r²SCAN, TASK and LAK it has a moment. In r²SCAN, TASK and LAK other states lie between the host's edges, so the cell's own gap is narrower.", "r²SCAN": 0.0, "TASK": 0.0, "LAK": 0.0}, {"member": "2.08% of the Te sites (5.4×10²⁰ cm⁻³)", "note": "It lowers its site's symmetry to the point group m. Another site or form lies close, and the other methods might prefer it. In r²SCAN, TASK and LAK it has a moment. In TASK a band edge isn't well defined. In r²SCAN and LAK other states lie between the host's edges, so the cell's own gap is narrower.", "r²SCAN": 0.0, "TASK": 0.0, "LAK": 0.0}, {"member": "6.25% of the Te sites (1.6×10²¹ cm⁻³)", "note": "Another site or form lies close, and the other methods might prefer it. In HSE06, r²SCAN, TASK and LAK it has a moment. In TASK a band edge isn't well defined.", "HSE06": 0.0, "r²SCAN": 0.0, "TASK": 0.0, "LAK": 0.0}], "agreement": {"margin": 0.15, "all methods": {"on_each_member's_sign": {"agree": 0, "disagree": 0, "too_close_to_tell": 3}, "on_each_pair's_order": {"agree": 0, "disagree": 0, "too_close_to_tell": 3}}, "TASK against r²SCAN": {"on_each_member's_sign": {"agree": 0, "disagree": 0, "too_close_to_tell": 3}, "on_each_pair's_order": {"agree": 0, "disagree": 0, "too_close_to_tell": 3}, "mean_difference": 0.0, "mean_absolute_difference_as_percent_of_the_mean_size": null, "mean_absolute_difference_in_changes_between_members_as_percent_of_their_mean_size": null}, "LAK against r²SCAN": {"on_each_member's_sign": {"agree": 0, "disagree": 0, "too_close_to_tell": 3}, "on_each_pair's_order": {"agree": 0, "disagree": 0, "too_close_to_tell": 3}, "mean_difference": 0.0, "mean_absolute_difference_as_percent_of_the_mean_size": null, "mean_absolute_difference_in_changes_between_members_as_percent_of_their_mean_size": null}}}, {"quantity": "the gap between the cell's own filled and empty bands, at the undoped lattice, in eV", "methods_and_checks": ["Plane-wave PAW calculations in VASP 6.6.1 (our patched build) of ordered supercells with the undoped lattice, on r²SCAN's structures (with rVV10 in a layered host), with no spin–orbit coupling. Our own script unfolds their bands onto the host's. It's over the k-points that were run, and counts the dopant's own bands. It's negative where they overlap, and isn't given where the carriers are clearly free or a band is partly filled."], "members": [{"member": "1% of the Te sites (2.6×10²⁰ cm⁻³)", "note": "It lowers its site's symmetry to the point group m. Another site or form lies close, and the other methods might prefer it. In r²SCAN, TASK and LAK it has a moment. In r²SCAN, TASK and LAK other states lie between the host's edges, so the cell's own gap is narrower.", "r²SCAN": 0.62, "TASK": 0.752, "LAK": 0.723}, {"member": "2.08% of the Te sites (5.4×10²⁰ cm⁻³)", "note": "It lowers its site's symmetry to the point group m. Another site or form lies close, and the other methods might prefer it. In r²SCAN, TASK and LAK it has a moment. In TASK a band edge isn't well defined. In r²SCAN and LAK other states lie between the host's edges, so the cell's own gap is narrower.", "r²SCAN": 0.624, "TASK": 0.655, "LAK": 0.741}, {"member": "6.25% of the Te sites (1.6×10²¹ cm⁻³)", "note": "Another site or form lies close, and the other methods might prefer it. In HSE06, r²SCAN, TASK and LAK it has a moment. In TASK a band edge isn't well defined."}], "agreement": {"margin": 0.01, "all methods": {"on_each_member's_sign": {"agree": 2, "disagree": 0}, "on_each_pair's_order": {"agree": 0, "disagree": 1}}, "TASK against r²SCAN": {"on_each_member's_sign": {"agree": 2, "disagree": 0}, "on_each_pair's_order": {"agree": 0, "disagree": 0, "too_close_to_tell": 1}, "mean_difference": 0.0815, "mean_absolute_difference_as_percent_of_the_mean_size": 13.1, "mean_absolute_difference_in_changes_between_members_as_percent_of_their_mean_size": null}, "LAK against r²SCAN": {"on_each_member's_sign": {"agree": 2, "disagree": 0}, "on_each_pair's_order": {"agree": 0, "disagree": 0, "too_close_to_tell": 1}, "mean_difference": 0.11, "mean_absolute_difference_as_percent_of_the_mean_size": 17.7, "mean_absolute_difference_in_changes_between_members_as_percent_of_their_mean_size": null}}}, {"quantity": "the change in the gap between the host's band edges, at the undoped lattice, in eV", "methods_and_checks": ["Plane-wave PAW calculations in VASP 6.6.1 (our patched build) of ordered supercells with the undoped lattice, on r²SCAN's structures (with rVV10 in a layered host), with no spin–orbit coupling. Our own script unfolds their bands onto the host's. None of these functionals has the carriers' dynamical screening, which narrows a real doped crystal's gap, and only the hybrid has part of their exchange. The gap's narrowing by carriers missed our check: for Si in β-Ga₂O₃ and Zn in GaAs, HSE06 gave only about 12% of that inferred from measurements, and the meta-GGAs about 5%. For 11 isovalent dopants in tetrahedral hosts and In₂O₃, HSE06's change of gap, with the lattice free, always had the measured sign, and a median error of 0.02 eV, or 18% (15 to 34% in the meta-GGAs). It missed our check on the differences between one host's dopants. The array's shape matters. For 147 dopants in two shapes of cell, scaled to one concentration, r²SCAN's change of gap differed by a median of 0.012 eV (28% of it), and for one in ten by over 0.04 eV, or more than its own size. The edges are the host's own, at Γ and at 0.58 of the way from Γ to K, and each is the mean of any states that the dopant splits, at one k-point of the cell. Its own states, a split-off one or another valley may lie further into the gap."], "members": [{"member": "1% of the Te sites (2.6×10²⁰ cm⁻³)", "note": "It lowers its site's symmetry to the point group m. Another site or form lies close, and the other methods might prefer it. In r²SCAN, TASK and LAK it has a moment. In r²SCAN, TASK and LAK other states lie between the host's edges, so the cell's own gap is narrower.", "r²SCAN": 0.004, "TASK": 0.002, "LAK": 0.005}, {"member": "2.08% of the Te sites (5.4×10²⁰ cm⁻³)", "note": "It lowers its site's symmetry to the point group m. Another site or form lies close, and the other methods might prefer it. In r²SCAN, TASK and LAK it has a moment. In TASK a band edge isn't well defined. In r²SCAN and LAK other states lie between the host's edges, so the cell's own gap is narrower.", "r²SCAN": 0.013, "LAK": 0.013}, {"member": "6.25% of the Te sites (1.6×10²¹ cm⁻³)", "note": "Another site or form lies close, and the other methods might prefer it. In HSE06, r²SCAN, TASK and LAK it has a moment. In TASK a band edge isn't well defined.", "HSE06": 0.372, "r²SCAN": 0.3, "LAK": 0.317}], "agreement": {"margin": 0.01, "all methods": {"on_each_member's_sign": {"agree": 2, "disagree": 0, "too_close_to_tell": 1}, "on_each_pair's_order": {"agree": 2, "disagree": 0, "too_close_to_tell": 1}}, "LAK against r²SCAN": {"on_each_member's_sign": {"agree": 2, "disagree": 0, "too_close_to_tell": 1}, "on_each_pair's_order": {"agree": 2, "disagree": 0, "too_close_to_tell": 1}, "mean_difference": 0.006, "mean_absolute_difference_as_percent_of_the_mean_size": 5.7, "mean_absolute_difference_in_changes_between_members_as_percent_of_their_mean_size": 5.7}}}, {"quantity": "the change in the gap once the lattice is free, in eV", "methods_and_checks": ["Plane-wave PAW calculations in VASP 6.6.1 (our patched build) of ordered supercells with the undoped lattice, on r²SCAN's structures (with rVV10 in a layered host), with no spin–orbit coupling. Our own script unfolds their bands onto the host's. None of these functionals has the carriers' dynamical screening, which narrows a real doped crystal's gap, and only the hybrid has part of their exchange. The gap's narrowing by carriers missed our check: for Si in β-Ga₂O₃ and Zn in GaAs, HSE06 gave only about 12% of that inferred from measurements, and the meta-GGAs about 5%. For 11 isovalent dopants in tetrahedral hosts and In₂O₃, HSE06's change of gap, with the lattice free, always had the measured sign, and a median error of 0.02 eV, or 18% (15 to 34% in the meta-GGAs). It missed our check on the differences between one host's dopants. The array's shape matters. For 147 dopants in two shapes of cell, scaled to one concentration, r²SCAN's change of gap differed by a median of 0.012 eV (28% of it), and for one in ten by over 0.04 eV, or more than its own size. The edges are the host's own, at Γ and at 0.58 of the way from Γ to K, and each is the mean of any states that the dopant splits, at one k-point of the cell. Its own states, a split-off one or another valley may lie further into the gap. To that is added the undoped host's change of gap, in r²SCAN+rVV10, under the strain that would free the doped cell."], "members": [{"member": "1% of the Te sites (2.6×10²⁰ cm⁻³)", "note": "It lowers its site's symmetry to the point group m. Another site or form lies close, and the other methods might prefer it. In r²SCAN, TASK and LAK it has a moment. In r²SCAN, TASK and LAK other states lie between the host's edges, so the cell's own gap is narrower.", "r²SCAN": 0.011, "TASK": 0.008, "LAK": 0.011}, {"member": "2.08% of the Te sites (5.4×10²⁰ cm⁻³)", "note": "It lowers its site's symmetry to the point group m. Another site or form lies close, and the other methods might prefer it. In r²SCAN, TASK and LAK it has a moment. In TASK a band edge isn't well defined. In r²SCAN and LAK other states lie between the host's edges, so the cell's own gap is narrower.", "r²SCAN": 0.025, "LAK": 0.025}, {"member": "6.25% of the Te sites (1.6×10²¹ cm⁻³)", "note": "Another site or form lies close, and the other methods might prefer it. In HSE06, r²SCAN, TASK and LAK it has a moment. In TASK a band edge isn't well defined.", "HSE06": 0.42, "r²SCAN": 0.348, "LAK": 0.366}], "agreement": {"margin": 0.01, "all methods": {"on_each_member's_sign": {"agree": 2, "disagree": 0, "too_close_to_tell": 1}, "on_each_pair's_order": {"agree": 3, "disagree": 0}}, "LAK against r²SCAN": {"on_each_member's_sign": {"agree": 3, "disagree": 0}, "on_each_pair's_order": {"agree": 3, "disagree": 0}, "mean_difference": 0.006, "mean_absolute_difference_as_percent_of_the_mean_size": 4.7, "mean_absolute_difference_in_changes_between_members_as_percent_of_their_mean_size": 5.3}}}, {"quantity": "the lattice's mean linear strain over the dopants' density, in Å³", "methods_and_checks": ["r²SCAN+rVV10 in VASP 6.6.1 (our patched build): the stress of an ordered supercell, relaxed at the undoped lattice, over the host's stiffness. Against measured lattices, for 17 dopants in Si, Ge, diamond, GaAs, GaSb and two oxides, the median error in the strain over the dopants' density was 0.25 Å³, or 9%, with every sign right, which passed our check. In those oxides, Nb's in SrTiO₃ was 1% too large, and Sn's in In₂O₃ 37% too small. It has no layered host."], "members": [{"member": "1% of the Te sites (2.6×10²⁰ cm⁻³)", "note": "It lowers its site's symmetry to the point group m. Another site or form lies close, and the other methods might prefer it. In r²SCAN, TASK and LAK it has a moment. In r²SCAN, TASK and LAK other states lie between the host's edges, so the cell's own gap is narrower.", "r²SCAN+rVV10": -2.68}, {"member": "2.08% of the Te sites (5.4×10²⁰ cm⁻³)", "note": "It lowers its site's symmetry to the point group m. Another site or form lies close, and the other methods might prefer it. In r²SCAN, TASK and LAK it has a moment. In TASK a band edge isn't well defined. In r²SCAN and LAK other states lie between the host's edges, so the cell's own gap is narrower.", "r²SCAN+rVV10": -2.73}, {"member": "6.25% of the Te sites (1.6×10²¹ cm⁻³)", "note": "Another site or form lies close, and the other methods might prefer it. In HSE06, r²SCAN, TASK and LAK it has a moment. In TASK a band edge isn't well defined.", "r²SCAN+rVV10": -4.85}]}, {"quantity": "the strain across c over the dopants' density, in Å³", "methods_and_checks": ["r²SCAN+rVV10 in VASP 6.6.1 (our patched build): the stress of an ordered supercell, relaxed at the undoped lattice, over the host's stiffness. Against measured lattices, for 17 dopants in Si, Ge, diamond, GaAs, GaSb and two oxides, the median error in the strain over the dopants' density was 0.25 Å³, or 9%, with every sign right, which passed our check. In those oxides, Nb's in SrTiO₃ was 1% too large, and Sn's in In₂O₃ 37% too small. It has no layered host."], "members": [{"member": "1% of the Te sites (2.6×10²⁰ cm⁻³)", "note": "It lowers its site's symmetry to the point group m. Another site or form lies close, and the other methods might prefer it. In r²SCAN, TASK and LAK it has a moment. In r²SCAN, TASK and LAK other states lie between the host's edges, so the cell's own gap is narrower.", "r²SCAN+rVV10": -5.06}, {"member": "2.08% of the Te sites (5.4×10²⁰ cm⁻³)", "note": "It lowers its site's symmetry to the point group m. Another site or form lies close, and the other methods might prefer it. In r²SCAN, TASK and LAK it has a moment. In TASK a band edge isn't well defined. In r²SCAN and LAK other states lie between the host's edges, so the cell's own gap is narrower.", "r²SCAN+rVV10": -4.96}, {"member": "6.25% of the Te sites (1.6×10²¹ cm⁻³)", "note": "Another site or form lies close, and the other methods might prefer it. In HSE06, r²SCAN, TASK and LAK it has a moment. In TASK a band edge isn't well defined.", "r²SCAN+rVV10": -8.11}]}, {"quantity": "the strain along c over the dopants' density, in Å³", "methods_and_checks": ["r²SCAN+rVV10 in VASP 6.6.1 (our patched build): the stress of an ordered supercell, relaxed at the undoped lattice, over the host's stiffness. Against measured lattices, for 17 dopants in Si, Ge, diamond, GaAs, GaSb and two oxides, the median error in the strain over the dopants' density was 0.25 Å³, or 9%, with every sign right, which passed our check. In those oxides, Nb's in SrTiO₃ was 1% too large, and Sn's in In₂O₃ 37% too small. It has no layered host."], "members": [{"member": "1% of the Te sites (2.6×10²⁰ cm⁻³)", "note": "It lowers its site's symmetry to the point group m. Another site or form lies close, and the other methods might prefer it. In r²SCAN, TASK and LAK it has a moment. In r²SCAN, TASK and LAK other states lie between the host's edges, so the cell's own gap is narrower.", "r²SCAN+rVV10": 2.07}, {"member": "2.08% of the Te sites (5.4×10²⁰ cm⁻³)", "note": "It lowers its site's symmetry to the point group m. Another site or form lies close, and the other methods might prefer it. In r²SCAN, TASK and LAK it has a moment. In TASK a band edge isn't well defined. In r²SCAN and LAK other states lie between the host's edges, so the cell's own gap is narrower.", "r²SCAN+rVV10": 1.73}, {"member": "6.25% of the Te sites (1.6×10²¹ cm⁻³)", "note": "Another site or form lies close, and the other methods might prefer it. In HSE06, r²SCAN, TASK and LAK it has a moment. In TASK a band edge isn't well defined.", "r²SCAN+rVV10": 1.68}]}]}